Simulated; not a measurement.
{"formula": "DyNiBi", "space_group": "F-43m", "property": "point defect", "of": {"defect": "Sb on Bi's site"}, "method": {"name": "HSE06 supercell at one k-point, with the atoms held where r²SCAN left them after a search in PBEsol, and corrected for its size", "program": "VASP 6.6.1, with our DFT code for the band gap and the permittivities, and pydefect 0.10.1 for the correction"}, "notes": ["An electron that might trap itself beside it wasn't sought. Only the nearest neighbours are listed, so longer bonds may be left out.", "The remaining notes are on the crystal's structure and ground state.", "Dy is calculated as trivalent, with its 4f electrons held in the core, so their moment and levels are left out. Its PAW file is pslibrary's, regenerated with an added f projector that was set by agreement with VASP.", "Without spin–orbit coupling, the gap in r²SCAN of a compound of Pb, Bi or Po can be far wider than the real one, as it is in PbTe and Bi₂Te₃.", "The ground state's values with spin–orbit coupling are our DFT code's without it, plus the changes that VASP finds in r²SCAN, since our DFT code can't add it with our PAW files that hold 4f electrons in the core."], "caution": "The crystal's structure or ground state is in some doubt; see the notes after the results.", "values": {"host_band_gap_eV": 0.31, "stable_charges": [0], "transition_levels": []}, "structure": {"cell": {"a": 6.428}, "sites": [["Dy", "4a", 0, 0, 0], ["Ni", "4c", 0.25, 0.25, 0.25], ["Bi", "4b", 0.5, 0.5, 0.5]], "relaxed_in": "r²SCAN", "starting_structure": "a calculated one from the Materials Project"}, "ground_state": {"method": "r²SCAN", "program": "our DFT code", "energy_above_hull_meV_per_atom": 0, "magnetic_order_without_4f_moments": "none"}, "notes_on_the_results": {"notes": ["Charges from +2 to −2 were calculated, in a supercell of 48 atoms whose images lie 11.1 Å apart. There, at one mean-value k-point, away from Γ, VASP relaxed 15 defect structures with PBEsol, and then, with r²SCAN, the best at each charge that the defect held. A relaxation stops, often at its first step in the second functional, once it is predicted to gain under 4 meV more in the first or 8 meV in the second, and that gain is counted. One that runs out of steps may have up to 50 meV left. The size correction (after Kumagai and Oba) uses a static permittivity of 23.", "VASP then ran HSE06 on one of the defect's structures and on the perfect cell, with the atoms held. Those are the states that were stable in r²SCAN or might become so, and the hybrid hasn't tested any other charge. The valence-band top is the perfect cell's highest level, moved by r²SCAN's step from its k-point to the true top, and the gap of 0.3 eV is HSE06's by our DFT code. These values leave out spin–orbit coupling, which narrows the ground state's gap by 0.06 eV. The 4f electrons of Dy are held in the core, so any band edge, level or trapping that they would bring is left out.", "The defect is neutral at every Fermi level, with no level found in the gap. No positive state was found to be stable in the gap. No negative state was found to be stable in the gap.", "Counting from the valence-band top, the study from r²SCAN's energies, in the same gap, has no level in the gap.", "At a charge of 0, it has 4 Ni at 2.72 Å and 6 Dy at 3.19 Å, where Bi had 4 Ni at 2.78 Å and 6 Dy at 3.21 Å.", "The remaining notes are on the crystal's structure and ground state.", "The ground state's band edges weren't searched for again with spin–orbit coupling, so its gap with that may be too wide."], "on_the_method": {"known_error": "This sort of defect wasn't checked systematically, but donors' levels deeper than 0.1 eV were 0.3 eV from measured ones on average, and anion vacancies' 0.5 eV."}}, "run_times": {"this_property": ["Our DFT code, r²SCAN single point (3 atoms, 5×5×5 k-mesh): 4 s on 4 vCPUs (AMD EPYC).", "Our DFT code, HSE06 single point (3 atoms, 6×6×6 k-mesh): 25 s on 16 vCPUs (AMD EPYC).", "Our DFT code, r²SCAN single point with band energies (3 atoms, 7×7×7 k-mesh, bands at 4 k-points): 6 s on 4 vCPUs (AMD EPYC).", "Our DFT code, r²SCAN DFPT Γ-point phonons, permittivity and Born charges with their ground state (3 atoms, 7×7×7 k-mesh, 10×10×10 non-uniform k-mesh for the field's response in a reduced basis): 2.0 min on 4 vCPUs (AMD EPYC).", "pydefect, finite-size charge corrections, 12 runs: 2 to 3 s each on 4 vCPUs (AMD EPYC), summing to 31 s.", "Its runs, timed or not, include those on the perfect crystal, and the semilocal search for the defect's structures."]}}